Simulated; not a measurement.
{"what": "the W 4f and O 1s XPS lines at a defect", "defect": "W in place of Zn", "passivant": "H", "place": "2.7 Å into the amorphous InGaZn₄O₇ from interface 1, amorphous InGaZn₄O₇ under amorphous Al₂O₃", "stack": "amorphous Al₂O₃ on amorphous InGaZn₄O₇", "model": "The clean cell has 273 atoms and is 11.0 × 11.0 Å in the plane. It repeats 14 Å of amorphous InGaZn₄O₇ and 11 Å of amorphous Al₂O₃, with no vacuum. The periodic stack has 14 Å of amorphous InGaZn₄O₇ and 11 Å of amorphous Al₂O₃, with two abrupt interfaces and no hydrogen. Both glasses were melted and quenched together, with walls to keep their cations from mixing, on the learned potential NEP89, and then annealed on the learned potential PET-MAD, while a restraint kept the layers from polarising along the normal. This one was chosen from 10 that r²SCAN relaxed, by their energies, gaps, built-in fields and odd coordinations. r²SCAN aged it by keeping whichever of 490 local disturbances lowered it, and relaxed its atoms and its period at a fixed area. The disorder of so small a cell leaves a built-in field of about 0.6 V/nm in the amorphous Al₂O₃, in r²SCAN. It is one model of many possible local structures.", "method": "XPS binding energies by ΔSCF in VASP 6.6.1, with plane waves to 420 eV and PAW potentials, in the screened hybrid HSE06, the meta-GGA r²SCAN and the GGA PBEsol, each self-consistent. A binding energy is the total energy with one core electron taken from one atom, less the ground state's, with the atoms held. The valence electrons relax about the hole. The hole is spherical and has no spin, and the other core electrons are frozen, so there are no multiplets, spin–orbit splittings, satellites or widths. The structures were relaxed beforehand in our DFT code's HSE06. The runs have the one k-point (¼, ¼, ¼). The electron leaves the cell, and the hole's periodic images are removed by this study's own solution of Komsa and Pasquarello's model, with the layers' calculated optical permittivities. That leaves a lone hole at its nearest interface, with the thick layer on each side going on for ever, and with any layer of under 8.5 Å between them as it is. No layer has free carriers. The defect has the lowest form that a search found near its site, from starts that were built by rule or proposed by learned potentials. It's named as it was built, and its bonds show what it became. Only a few of the added and near atoms have a hole. Most near ones were picked for a bond to an added atom or for the largest change of their potential in our DFT code, so they aren't typical. Each charge has the spin that a search for lower electronic states found in our DFT code, and keeps it with the hole. Of the charges that stayed at the defect, those given are up to three that HSE06 has lowest as the Fermi level crosses the upper half of the gap of amorphous InGaZn₄O₇, with the one at its top, and the neutral one of a bare O vacancy. None under −4 was tried, and those over +4 only for some impurities and added protons. The defect's own images are removed by that model too, with static permittivities, and its cell is lined up with the clean stack at the far atoms. The PAW files are Al_GW, Ga_d, H, In_d, O, W_sv_GW and Zn. VASP's warning from BRMIX comes once, as a charged cell's run starts from neutral atoms' densities, and is harmless there. Where mixing didn't settle, a run went on by direct minimisation, and any error from FEXCP is that first try's.", "known_errors": "Against measurements, this study's HSE06 values (r²SCAN's at metals) were off on average by 0.32 eV (28.4%) in 55 shifts of atoms at interfaces or defects (with the right sign in 50 of the 51 of 0.3 eV or more), 0.33 eV (12.1%) in 16 shifts between layers (with the right sign in 16 of the 16 of 0.3 eV or more) and 0.42 eV (42% of a typical shift of 1 eV) in 38 lines counted from another element's or from a metal's Fermi level. Our marks are 25% with nine right signs in ten for each of the first two groups, and 0.5 eV for the third. By those, the first misses. Without GeO₂'s values, whose miss led us to change Ge's PAW file, the first group was 0.29 eV (26.6%) off, and the first misses. 49 more measured values have no calculated one. A measured peak's assignment to a bonding is itself often inferred, and some were measured on another shell, as Ga's and Ge's 3d. Of the shifts in the first two groups, W's 3 were 0.08 eV (22%) off, too small; O's 12 were 0.50 eV (32.1%) off. As a test of the frozen core, HSE06's shifts between gas molecules were set against all-electron ΔSCF in PySCF: W 4f was, in one shift, 0.20 eV (5%) too large; O 1s was, on average over 15 shifts, 0.02 eV (1%) off. In r²SCAN, a cell of twice the area moved six shifts in three clean stacks by up to 0.04 eV (4% of a shift of 1 eV), and a 4 × 4 mesh of k-points by up to 0.01. A shift between two layers includes this model's interface dipole. Its error can only be judged from the band offsets, which have the functional's own error too. Over this study's defects the size checks average 0.02, 0.03 and 0.07 eV at charges 0, ±1 and ±2 (about 9, 3 and 6% of the initial-state changes), though far-reaching forms have none. At ±3 and ±4, where few have one, the correction for the defect's images averages 0.4 eV (25%). No higher charge has one, so those are the least sure. ", "notes": ["With the defect in charge +5, 28 bonds beyond the defect's own atoms have formed or broken, so the changes include a rearrangement of the stack."], "conventions": "A shift is positive where the binding energy is higher, and counts from a layer's mean line in the clean stack: O 1s from that of the amorphous InGaZn₄O₇ and O 1s from that of the amorphous Al₂O₃. A mean line is that of the layer's regular inner atoms, with their mean initial state and the mean screening of up to three of them. A shift's initial-state part is that of the core's Kohn–Sham level in the ground state, and its final-state part is the rest, which comes from how the hole is screened. Where both layers have an element, each atom's shift counts from the layer in which it lies. No shift between the two layers is given, since this model's interface dipole is probably far from a real stack's. Each binding energy is calculated as a difference from the same line in a gas, and put on an absolute scale by the measured W 4f₇/₂ at 37.92 eV in W(CO)₆ (as given in Chen, Lawrence Berkeley Laboratory preprint LBL-11443, 1980) and O 1s at 539.9 eV in H₂O (as given in Huang, J. Chem. Theory Comput., 20, 7990, 2024). A shift uses no measured value. The valence edge of amorphous InGaZn₄O₇ is its bulk's, at the layer's middle in the clean stack, in each functional's own bands, and a crystal's includes spin–orbit coupling. Its distance from this cell's last filled level is our DFT code's, with r²SCAN's for PBEsol. A measurement from the Fermi level is higher by that level's height over the edge. An IAO charge is an atom's charge in our DFT code's intrinsic atomic orbitals, in HSE06, without the hole. Atoms keep their numbers in the clean stack. A depth counts from the plane that divides two layers, which an interface's own atoms can lie on either side of. Interface 1 is amorphous InGaZn₄O₇ under amorphous Al₂O₃. Interface 2 is amorphous InGaZn₄O₇ over amorphous Al₂O₃. Added atoms follow the last. A change is an atom's binding energy with the defect, less its own in the clean stack. Places in Å count from the defect's centre, with z across the layers. In the model of the images the defect is three Gaussian charges of either sign, at that centre and 4 Å above and below it, which add up to its own and are fitted to the far atoms' levels.", "mean_lines_of_the_clean_stack": [{"line": "O 1s", "layer": "amorphous InGaZn₄O₇", "inner_atoms": 42, "of_which_a_hole_counts_in_the_mean": 3, "shift_eV": "the zero", "O 1s binding energy from the valence edge of amorphous InGaZn₄O₇, eV": {"HSE06": 527.95, "r²SCAN": 528.76, "PBEsol": 529.07}, "standard_deviation_of_their_initial_state_shifts_in_PBEsol_eV": 0.35, "slope_of_the_layer's_initial_state_shifts_along_z_in_PBEsol_eV_per_nm": -0.35, "part of the line that is screening by the other layers, in the continuum model, eV": 0.03}, {"line": "O 1s", "layer": "amorphous Al₂O₃", "inner_atoms": 34, "of_which_a_hole_counts_in_the_mean": 3, "shift_eV": "the zero", "standard_deviation_of_their_initial_state_shifts_in_PBEsol_eV": 0.35, "slope_of_the_layer's_initial_state_shifts_along_z_in_PBEsol_eV_per_nm": 0.39, "part of the line that is screening by the other layers, in the continuum model, eV": -0.05}], "the_same_atoms_in_the_clean_stack": [{"atom": "O239", "place": "at interface 1", "bonds_angstrom": {"Al166": 1.811, "Al180": 1.919, "Zn61": 2.02, "Zn62": 2.171}, "iao_charge": -1.07, "O 1s shift, eV": {"HSE06": -0.1, "r²SCAN": -0.14, "PBEsol": -0.09}, "parts_of_PBEsol's_shift_eV": {"initial_state": 0.52, "final_state": -0.61}}, {"atom": "O142", "place": "1.4 Å into the amorphous InGaZn₄O₇ from interface 1", "bonds_angstrom": {"Zn48": 1.925, "Zn62": 1.941, "Zn45": 1.976, "Zn63": 2.279}, "iao_charge": -1.35, "O 1s shift, eV": {"HSE06": -0.48, "r²SCAN": -0.4, "PBEsol": -0.34}, "parts_of_PBEsol's_shift_eV": {"initial_state": -0.44, "final_state": 0.1}}], "with_the_defect": [{"charge": "+5", "net_spin_moment_mu_B": 0, "Fermi levels at which our DFT code's HSE06 has it lowest of the charges that stayed at the defect, in eV over the valence edge of amorphous InGaZn₄O₇ where that layer comes nearest, in a gap of 2.47 eV": [0.0, 2.47], "place": "1.9 Å into the amorphous InGaZn₄O₇ from interface 1", "new_bonds_angstrom": {"In14–O200": 2.19, "Zn28–O91": 2.16, "Zn31–O104": 2.0, "Zn34–O143": 2.24, "Zn38–O70": 1.92, "Zn40–O136": 2.29, "O88–W274": 2.12, "O102–W274": 2.07, "O114–Al166": 1.97, "O118–W274": 1.8, "O142–W274": 1.81, "Al166–O211": 1.83, "Al180–O257": 1.82, "O219–W274": 1.77, "O239–H275": 1.0, "O249–W274": 1.99}, "broken_bonds_angstrom": {"Ga9–O104": 3.06, "Ga11–O200": 2.42, "Zn28–O219": 3.51, "Zn31–O208": 3.82, "Zn33–O85": 2.59, "Zn38–O118": 2.93, "Zn38–O269": 2.86, "Zn41–O88": 3.25, "Zn56–O121": 3.11, "Zn62–O142": 3.2, "Zn63–O142": 2.96, "Zn64–O219": 2.78, "O70–Al194": 3.55, "O114–Al180": 2.67, "O118–Al166": 3.58, "Al149–O257": 2.98, "Al168–O222": 2.83, "Al174–O211": 3.1, "Al180–O239": 3.29}, "atoms_with_a_hole": [{"atom": "W274", "which": "added", "place": "2.7 Å into the amorphous InGaZn₄O₇ from interface 1", "bonds_angstrom": {"O118": 1.798, "O142": 1.808, "O249": 1.994, "O102": 2.071, "O88": 2.12}, "iao_charge": 1.98, "W 4f₇/₂ binding energy from the valence edge of amorphous InGaZn₄O₇, eV": {"HSE06": 34.23, "r²SCAN": 34.32, "PBEsol": 34.0}}, {"atom": "O239", "which": "bonded to the added H", "place": "0.5 Å into the amorphous InGaZn₄O₇ from interface 1", "bonds_angstrom": {"H275": 0.999, "Al166": 1.906, "Zn61": 2.019, "Zn62": 2.022}, "iao_charge": -0.99, "O 1s shift, eV": {"HSE06": 2.63, "r²SCAN": 2.62, "PBEsol": 2.48}, "parts_of_PBEsol's_shift_eV": {"initial_state": 1.48, "final_state": 1.0}, "change_eV": {"HSE06": 2.24, "r²SCAN": 2.21, "PBEsol": 2.08}, "parts_of_PBEsol's_change_eV": {"initial_state": 1.83, "final_state": 0.25}}, {"atom": "O142", "which": "bonded to the added W", "place": "1.4 Å into the amorphous InGaZn₄O₇ from interface 1", "bonds_angstrom": {"W274": 1.808, "Zn48": 1.978}, "bond_angles_degrees": [145], "iao_charge": -0.87, "O 1s shift, eV": {"HSE06": 1.64, "r²SCAN": 1.59, "PBEsol": 1.45}, "parts_of_PBEsol's_shift_eV": {"initial_state": 1.49, "final_state": -0.04}, "change_eV": {"HSE06": 2.12, "r²SCAN": 1.99, "PBEsol": 1.79}, "parts_of_PBEsol's_change_eV": {"initial_state": 1.93, "final_state": -0.14}}], "near_atoms_angstrom": {"O118": [-0.57, -0.75, -0.05], "W274": [1.0, -0.34, -0.84], "H275": [-1.0, 0.34, 0.84], "O142": [1.61, 0.76, 0.46], "O219": [0.3, 0.76, -2.04], "O239": [-1.39, 1.07, 1.4], "O102": [1.54, -2.09, 0.12], "Zn52": [-1.91, -2.09, 0.27], "Zn38": [1.19, -1.65, 2.11], "O70": [-0.4, -0.85, 2.83], "O88": [0.67, -1.96, -2.16], "Zn62": [-0.74, 2.89, 0.84], "Al166": [-0.48, 0.99, 3.07], "O249": [2.76, -0.41, -1.76], "Zn61": [-3.24, 0.75, 0.63], "O123": [-3.3, -0.99, -0.39], "Ga3": [0.53, -3.44, -0.9], "O122": [-3.12, 1.79, -1.02], "Zn55": [2.33, -1.45, -3.42]}, "PBEsol's initial-state changes of the near atoms' lines, with no hole, eV": {"O118 1s": 1.21, "O142 1s": 1.93, "O219 1s": 1.35, "O239 1s": 1.83, "O102 1s": 1.29, "Zn52 2p": 0.98, "Zn38 2p": 1.84, "O70 1s": 1.77, "O88 1s": 1.31, "Zn62 2p": 2.01, "Al166 2p": 1.45, "O249 1s": 1.36, "Zn61 2p": 1.18, "O123 1s": 0.84, "Ga3 2p": 1.14, "O122 1s": 1.04, "Zn55 2p": 0.89}}], "agreement_of_the_functionals_on_the_changes": {"margin": 0.1, "all methods": {"on_each_atom's_sign": {"agree": 2, "disagree": 0}, "on_each_pair's_order": {"agree": 1, "disagree": 0}}, "r²SCAN against HSE06": {"on_each_atom's_sign": {"agree": 2, "disagree": 0}, "on_each_pair's_order": {"agree": 1, "disagree": 0}, "mean_difference": -0.08, "mean_absolute_difference_as_percent_of_the_mean_size": 3.7, "mean_absolute_difference_in_changes_between_atoms_as_percent_of_their_mean_size": 83.3}, "PBEsol against HSE06": {"on_each_atom's_sign": {"agree": 2, "disagree": 0}, "on_each_pair's_order": {"agree": 1, "disagree": 0}, "mean_difference": -0.245, "mean_absolute_difference_as_percent_of_the_mean_size": 11.2, "mean_absolute_difference_in_changes_between_atoms_as_percent_of_their_mean_size": 141.7}}, "median minutes for one hole on 32 CPUs, with each functional starting from the last one's orbitals": {"PBEsol": 6.0, "r²SCAN": 5.5, "HSE06": 56.0}, "run_times": ["single points of the ground state in VASP, in PBEsol, then r²SCAN, then HSE06, 2 runs (273 to 274 atoms): 5,150 to 5,283 s each on 32 vCPUs (AMD EPYC).", "single points with a core hole in VASP, in PBEsol, then r²SCAN, then HSE06, 11 runs (273 to 274 atoms): 3,337 to 10,407 s each on 32 vCPUs (AMD EPYC, Intel Xeon).", "single points with a core hole in VASP, in PBEsol, then r²SCAN (274 atoms): 688 s on 32 vCPUs (AMD EPYC)."]}